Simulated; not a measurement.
{"formula": "CaV3O7", "space_group": "Pnma", "property": "electronic permittivity and Born charges", "method": {"name": "HSE06 perturbation theory, with the ions held, on the structure from r²SCAN+U (U = 1 eV on V), in its magnetic order and averaged over that order's domains", "program": "dft", "known_error": "In our tests of HSE06 on 15 magnetic insulators, beside four in which it gave no value or didn't finish, the electronic permittivity was typically 6% from the measured one, and no crystal's mean error was much over 10%, except in two compounds of Eu, whose values were 20 and 51% too high."}, "notes": ["The indices and the reflectance, at normal incidence, hold well below the gap and above the vibrations, and the polarisability is by Clausius and Mossotti's relation. A single permittivity is a mean over directions, and the single index and the reflectance follow from the mean electronic permittivity. The principal indices are listed lowest first, and the birefringence is their spread.", "Tensors have x along a and y in the plane of a and b, and a Born tensor is that of the atom at its site's listed position, with a row for each direction of the field. An element's sites are numbered in the structure's order.", "The structure's stability wasn't tested in HSE06.", "The remaining notes are on the crystal's structure and ground state.", "r²SCAN+U can choose the wrong magnetic order, or give one to a crystal that really has none.", "A U can give moments to a compound with one d electron that really has none, as it does the metal SrVO₃, and VO₂, whose ions really pair."], "caution": "The crystal's structure or ground state is in some doubt; see the notes after the results.", "values": {"electronic_permittivity": 3.52, "refractive_index": 1.88, "principal_refractive_indices": [1.854, 1.87, 1.902], "birefringence": 0.048, "reflectance_below_the_gap": 0.093, "electronic_polarisability_Å3_per_formula_unit": 15.6, "electronic_permittivity_tensor": [[3.44, 0, 0], [0, 3.62, 0], [0, 0, 3.5]], "born_charges_e": [{"site": "Ca", "mean": 2.72, "tensor": [[3.13, 0, 0.09], [0, 2.75, 0], [0.05, 0, 2.3]]}, {"site": "V1", "mean": 3.39, "tensor": [[2.82, 0, -0.06], [0, 4.31, 0], [-0.17, 0, 3.04]]}, {"site": "V2", "mean": 3.29, "tensor": [[3.16, -0.19, -0.05], [-0.49, 3.08, 0.05], [-0.08, 0.05, 3.63]]}, {"site": "O1", "mean": -1.4, "tensor": [[-2.48, 0, 0.25], [0, -0.8, 0], [0.28, 0, -0.92]]}, {"site": "O2", "mean": -1.52, "tensor": [[-2.59, 0.63, 0.12], [0.94, -1.2, -0.11], [0.14, -0.12, -0.78]]}, {"site": "O3", "mean": -2.06, "tensor": [[-1.17, -0.04, 0.13], [-0.14, -2.51, -0.37], [0.27, -0.38, -2.5]]}, {"site": "O4", "mean": -2.06, "tensor": [[-1.13, 0.02, -0.15], [-0.11, -2.5, 0.38], [-0.27, 0.46, -2.56]]}]}, "structure": {"cell": {"a": 10.5, "b": 10.348, "c": 5.275}, "sites": [["Ca", "4c", 0.0819, 0.25, 0.1941], ["V", "4c", 0.2897, 0.25, 0.7034], ["V", "8d", 0.1863, 0.5213, 0.7123], ["O", "4c", 0.4439, 0.25, 0.6878], ["O", "8d", 0.0397, 0.5677, 0.7307], ["O", "8d", 0.2202, 0.1198, 0.4707], ["O", "8d", 0.2263, 0.1201, 0.9463]], "relaxed_in": "r²SCAN+U (U = 1 eV on V)", "starting_structure": "a measured one from the Crystallography Open Database"}, "ground_state": {"method": "r²SCAN+U", "program": "dft", "energy_above_hull_meV_per_atom": 0, "magnetic_order": "antiferromagnetic", "kind_of_order_is_decided_in_this_method": false}, "notes_on_the_results": {"notes": ["The remaining notes are on the crystal's structure and ground state.", "The magnetic order is undecided, since the lowest states are too close to rank with confidence."]}, "run_times": {"this_property": ["HSE06 single point (44 atoms, 8 k-points, spin-polarised): 18 min on 16 vCPUs (AMD EPYC).", "HSE06 DFPT permittivity and Born charges with their ground state (44 atoms, 8 k-points, spin-polarised): 3.4 h on 16 vCPUs (Intel Xeon).", "Together these used 60 vCPU-hours."]}}